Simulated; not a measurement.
{"formula": "Tl2SrFeCl6", "space_group": "P2_1/c", "property": "electric field gradients and quadrupole couplings", "method": {"name": "r²SCAN+U+rVV10 (U = 2.5 eV on Fe)", "program": "dft", "known_error": "In our tests on 74 crystals, none a known magnet or with a U, 83 quadrupole couplings lay typically 10% from the measured ones, but small ones can be far off, and in four salts with nearly degenerate d orbitals Fe's Mössbauer splittings were mostly 1.6 to 3 times too large."}, "notes": ["The gradients are for atoms at rest. Vzz is the tensor's principal value of largest size. A coupling is the size of eQVzz/h, for the isotope's tabulated quadrupole moment Q (Stone, IAEA, INDC(NDS)-0833, 2021). A site's number counts its element's sites in the structure's order.", "Spin–orbit coupling is left out, which can move the gradients at and beside Tl. In our tests it moved some heavy elements' by next to nothing, and Bi's in Bi₂Se₃ by over half.", "We haven't compared a gradient at Tl with measurement, so the known error doesn't cover it.", "The gradients are those of the magnetic state, whose order, uneven filling of the orbitals or slight distortion can give a site a gradient or an asymmetry that the structure's symmetry forbids. Where it makes a site's atoms differ, the largest is given. An NQR line leaves out the hyperfine field of that order, which would split it.", "The remaining notes are on the crystal's structure and ground state.", "In our tests on five chlorides and bromides, the gap in r²SCAN with a U was up to 1.5 eV too narrow.", "r²SCAN+U+rVV10 can choose the wrong magnetic order, or give one to a crystal that really has none."], "caution": "The crystal's structure or ground state is in some doubt; see the notes after the results.", "values": {"sites": {"Tl": {"Vzz_1e21_V_per_m2": -3.96, "asymmetry": 0.24}, "Sr": {"Vzz_1e21_V_per_m2": 1.3, "asymmetry": 0.36, "isotope": "87Sr", "quadrupole_coupling_size_MHz": 9.56, "highest_NQR_line_MHz": 1.58}, "Fe": {"Vzz_1e21_V_per_m2": 20.1, "asymmetry": 0.04}, "Cl1": {"Vzz_1e21_V_per_m2": 5.17, "asymmetry": 0.38, "Vzz_axis": "towards a neighbouring Fe", "isotope": "35Cl", "quadrupole_coupling_size_MHz": 10.2, "highest_NQR_line_MHz": 5.23}, "Cl2": {"Vzz_1e21_V_per_m2": 5.41, "asymmetry": 0.04, "Vzz_axis": "towards a neighbouring Fe", "isotope": "35Cl", "quadrupole_coupling_size_MHz": 10.7, "highest_NQR_line_MHz": 5.35}, "Cl3": {"Vzz_1e21_V_per_m2": 6.59, "asymmetry": 0.14, "Vzz_axis": "towards a neighbouring Fe", "isotope": "35Cl", "quadrupole_coupling_size_MHz": 13.0, "highest_NQR_line_MHz": 6.53}}}, "structure": {"cell": {"a": 7.06, "b": 7.478, "c": 12.612, "beta": 124.29}, "sites": [["Tl", "4e", 0.2691, 0.0681, 0.749], ["Sr", "2a", 0, 0, 0], ["Fe", "2d", 0.5, 0, 0.5], ["Cl", "4e", 0.1824, 0.0151, 0.2661], ["Cl", "4e", 0.2452, 0.678, 0.0383], ["Cl", "4e", 0.3685, 0.2167, 0.0395]], "relaxed_in": "r²SCAN+U+rVV10 (U = 2.5 eV on Fe)", "starting_structure": "a calculated one from the Alexandria database"}, "ground_state": {"method": "r²SCAN+U+rVV10", "program": "dft", "energy_above_hull_meV_per_atom": 45, "magnetic_order": "antiferromagnetic", "kind_of_order_is_decided_in_this_method": false}, "notes_on_the_results": {"notes": ["By Löwdin's projections, Cl1's p orbital along the axis of Vzz holds 1.81 electrons, and the two across it 1.85 each on average; Cl2's p orbital along the axis of Vzz holds 1.81 electrons, and the two across it 1.86 each on average; Cl3's p orbital along the axis of Vzz holds 1.80 electrons, and the two across it 1.87 each on average. These counts move charge from anions to cations, so they compare only between sites with like neighbours, and to about 0.03 electron. In our tests an imbalance of under 0.2 electron followed the gradient poorly.", "The remaining notes are on the crystal's structure and ground state.", "The magnetic order is undecided, since the lowest states are too close to rank with confidence. The spins lie 7.1 Å or more apart and hardly couple, so they would be paramagnetic at all but the lowest temperatures.", "The gap depends on the order: in r²SCAN+U+rVV10 and on the same k-points, another state, with a net moment of 4.0 μB per formula unit, has a gap that is 0.11 eV narrower.", "The electrons with a U may settle in several states, and this is the lowest that a search found in this cell."]}, "run_times": {"this_property": ["r²SCAN+U+rVV10 single point with electric field gradients (40 atoms, 36 k-points, spin-polarised): 41 s on 16 vCPUs (AMD EPYC).", "r²SCAN+U+rVV10 single point (40 atoms, 36 k-points, spin-polarised): 59 s on 16 vCPUs (AMD EPYC).", "Together these used 27 vCPU-minutes."]}}